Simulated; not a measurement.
{"formula": "C12H13NOS", "space_group": "P2_1", "property": "Bader charges", "method": {"name": "r²SCAN+rVV10, with Bader's analysis of the density", "program": "our DFT code", "known_error": "In our tests on over 100 crystals, our DFT code's and VASP's mean charges of an element differed by 0.01 e in the median, and by about 0.3 e at most, in perchlorates, where our DFT code's match a calculation with all the electrons."}, "notes": ["Sites are numbered by element in the order of the structure's list, and are given only where an element's atoms differ by 0.05 e or more.", "A Bader charge is not an oxidation state: in a salt it's usually smaller, and in an alloy it also counts how the atoms share the space.", "Our own script averages the atoms' charges, and gives any maximum of the density on a bond between two like atoms of a non-metal or metalloid to those atoms.", "The remaining notes are on the crystal's structure and ground state.", "In a crystal of molecules, the gap in r²SCAN+rVV10 was typically 35 to 45% narrower than by G₀W₀ in our tests."], "values": {"mean_charges_e": {"C": 0.14, "H": 0.05, "O": -1.23, "N": -1.3, "S": 0.15}, "charges_of_unlike_sites_e": {"C1": 0.31, "C2": 0.01, "C3": -0.05, "C4": -0.02, "C5": 1.45, "C6": -0.03, "C7": -0.05, "C8": 0.0, "C9": -0.02, "C10": 0.09, "C11": -0.02, "C12": 0.01, "H1": 0.06, "H2": 0.06, "H3": 0.04, "H4": 0.04, "H5": 0.09, "H6": 0.08, "H7": 0.03, "H8": 0.06, "H9": 0.04, "H10": 0.08, "H11": 0.01, "H12": 0.03, "H13": 0.06}, "mean_basin_volumes_Å3": {"C": 9.5, "H": 6.4, "O": 17.6, "N": 10.7, "S": 31.8}}, "structure": {"cell": {"a": 8.204, "b": 6.132, "c": 10.716, "beta": 102.77}, "sites": [["C", "2a", 0.0385, 0, 0.257], ["C", "2a", 0.0494, 0.7993, 0.1979], ["C", "2a", 0.0743, 0.2547, 0.9115], ["C", "2a", 0.0871, 0.6498, 0.7899], ["C", "2a", 0.0976, 0.0335, 0.4927], ["C", "2a", 0.1841, 0.638, 0.2493], ["C", "2a", 0.2017, 0.4021, 0.9581], ["C", "2a", 0.2094, 0.6037, 0.8992], ["C", "2a", 0.2468, 0.0761, 0.5989], ["C", "2a", 0.3129, 0.117, 0.3922], ["C", "2a", 0.3422, 0.7666, 0.9539], ["C", "2a", 0.3767, 0.1683, 0.5317], ["H", "2a", 0.0703, 0.1004, 0.9603], ["H", "2a", 0.088, 0.8029, 0.7395], ["H", "2a", 0.155, 0.4803, 0.2034], ["H", "2a", 0.1985, 0.6154, 0.3523], ["H", "2a", 0.2133, 0.1831, 0.6706], ["H", "2a", 0.2882, -0.0815, 0.6431], ["H", "2a", 0.3043, 0.6921, 0.2321], ["H", "2a", 0.2953, 0.3599, 0.043], ["H", "2a", 0.3071, 0.8621, 1.0304], ["H", "2a", 0.385, 0.3458, 0.5423], ["H", "2a", 0.3633, 0.8814, 0.8812], ["H", "2a", 0.4603, 0.6858, -0.0046], ["H", "2a", 0.502, 0.103, 0.5664], ["O", "2a", 0.0433, 0.4856, 0.5018], ["N", "2a", 0.1511, 0.0497, 0.3759], ["S", "2a", 0.4186, 0.1413, 0.2793]], "relaxed_in": "r²SCAN+rVV10", "starting_structure": "a measured one from the Crystallography Open Database"}, "ground_state": {"method": "r²SCAN+rVV10", "program": "our DFT code", "energy_above_hull_meV_per_atom": 144, "magnetic_order": "none"}, "notes_on_the_results": {"notes": ["The basins leave out 2% of the cell, where the density is under 0.001 electrons per bohr³.", "The remaining notes are on the crystal's structure and ground state.", "Its volume ends 10% smaller and its cell's b ends 7% shorter than in the measured structure from which it began. The calculation leaves out thermal and zero-point expansion."]}, "run_times": {"this_property": ["Our DFT code, r²SCAN+rVV10 single point with Bader charges (56 atoms, 72 k-points): 38 s on 16 vCPUs (Intel Xeon)."]}}